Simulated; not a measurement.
{"formula": "YMgAgAl", "space_group": "F-43m", "property": "orbital make-up of the electronic states", "method": {"name": "r²SCAN, with Löwdin's projections of the states", "program": "our DFT code", "known_error": "In our tests on 61 crystals, our DFT code and VASP agreed within 0.05 eV on a centre and 1 point on a share nine times in ten, but another choice of orbitals often changes a share by 10 to 60% of itself, and typically moves a centre by 0.1 eV, or by 0.3 for an early metal's d and 0.7 for a metal's p."}, "notes": ["Our DFT code projects the states on free atoms' orbitals, made orthogonal by Löwdin's method, and our own script averages over energy, so counts and shares are approximate.", "A shell's centre is the mean energy of the middle 80% of its filled states, over all its element's atoms, and its marks are the means around their 10% and 90% points. Its count includes its share of the bonds, so a formally empty shell has one too.", "Energies are from the Fermi level, and states are counted down to −12 eV, or −17 for Y 4d and Al 3p. A shell may have gaps between its marks, so its centre is a mean and needn't be a level. Weight in a distant band can pull a mark far out, and the centre too.", "Densities of states are of both spins, and are converged to about 5%, except beside narrow peaks and in dips. Those at the Fermi level are averaged over about 0.1 eV, so beside a steep edge they take in its tail.", "The rest of the states lies in shells that aren't named, such as most elements' outer s, or in no orbital, as between the atoms. Most metals' empty p shells aren't projected on, so their neighbours' counts and shares take in part of that weight.", "The d shell of Y is wide enough to take in part of the neighbours' states, so its weight in the filled states and at the Fermi level can be too high."], "values": {"filled_shells": {"Y 4d": {"electrons_per_atom": 2.6, "centre_eV": -2.19, "lower_mark_eV": -5.5, "upper_mark_eV": -0.5}, "Ag 4d": {"electrons_per_atom": 9.8, "centre_eV": -5.3, "lower_mark_eV": -5.7, "upper_mark_eV": -4.7}, "Al 3p": {"electrons_per_atom": 2.8, "centre_eV": -2.22, "lower_mark_eV": -5.0, "upper_mark_eV": -0.7}}, "states_at_the_fermi_level_per_eV_per_atom": 0.33, "mean_states_per_eV_per_atom_in_ranges_from_the_fermi_level": {"−1.5 to 0 eV": 0.48, "−0.3 to 0 eV": 0.28, "0 to 0.3 eV": 0.46, "0 to 1.5 eV": 0.38}, "shares_at_the_fermi_level_percent": {"Y 4d": 46, "Al 3p": 28, "Ag 4d": 3, "the rest": 22}, "states_at_the_fermi_level_per_eV_per_atom_of_its_element": {"Y 4d": 0.61, "Ag 4d": 0.045, "Al 3p": 0.37}}, "structure": {"cell": {"a": 6.953}, "sites": [["Y", "4a", 0, 0, 0], ["Mg", "4b", 0.5, 0.5, 0.5], ["Ag", "4c", 0.25, 0.25, 0.25], ["Al", "4d", 0.75, 0.75, 0.75]], "relaxed_in": "r²SCAN", "starting_structure": "a calculated one from the Alexandria database"}, "ground_state": {"method": "r²SCAN", "program": "our DFT code", "energy_above_hull_meV_per_atom": 65, "magnetic_order": "none"}, "notes_on_the_results": {"notes": ["Within 1.5 eV of the Fermi level the density of states, per eV and atom and averaged over about 0.1 eV, is highest (0.79) at the upper end of that range. Within 1.5 eV of the Fermi level it is lowest (0.17) at +0.55 eV."]}, "run_times": {"this_property": ["Our DFT code, r²SCAN single point with density of states (4 atoms, 9×9×9 k-mesh, 16×16×16 k-mesh for the density of states): 12 s on 4 vCPUs (AMD EPYC)."]}}